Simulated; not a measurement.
{"formula": "SrAcPd2", "space_group": "Amm2", "property": "plasma frequency and Fermi velocity", "method": {"name": "r²SCAN", "program": "The DFT code and BoltzTraP2 26.3.1", "known_error": "In our tests on 28 metals, its plasma frequencies missed the measured ones by 13% in the median and were mostly too high, most of all in the magnets Fe and FeSn, at 1.7 and 2.6 times the measured."}, "notes": ["BoltzTraP2 interpolated the bands from 318 irreducible k-points. The sums over the Fermi surface are at 300 K, without spin–orbit coupling. The plasma frequency is Drude's, unscreened. All electrons are taken to have one mean free path λ, which isn't calculated. Correlations that make electrons heavier are left out."], "structure": {"cell": {"a": 4.604, "b": 4.173, "c": 11.539}, "sites": [["Sr", "2a", 0, 0, 0], ["Ac", "2b", 0.5, 0, 0.2723], ["Pd", "2a", 0, 0, 0.7188], ["Pd", "2b", 0.5, 0, 0.5619]], "relaxed_in": "r²SCAN", "starting_structure": "a calculated one from the Alexandria database"}, "values": {"plasma_frequency_eV": 4.06, "rms_fermi_velocity_1e5_m_per_s": 5.81, "resistivity_times_mean_free_path_1e-16_ohm_m2": 18.0, "lowest_plasma_frequency_eV": 3.7, "highest_plasma_frequency_eV": 4.52, "resistivity_times_mean_free_path_along_best_axis_1e-16_ohm_m2": 15.0, "resistivity_times_mean_free_path_along_worst_axis_1e-16_ohm_m2": 21.2}, "ground_state": {"method": "r²SCAN", "program": "dft", "energy_above_hull_meV_per_atom": 0, "magnetic_order": "none"}, "notes_on_the_results": {"notes": ["The plasma frequency is 4.52 eV along a, 3.91 along b and 3.70 along c, with a root mean square of 4.06. On their own k-mesh, these sums have 0.52 states per eV and atom at the Fermi level.", "The resistivity times λ is 15.0 × 10⁻¹⁶ Ω m² along a, 18.9 along b and 21.2 along c, with a harmonic mean of 18.0."]}, "run_times": {"this_property": ["r²SCAN single point with band energies, 3 runs (4 atoms, 420 k-points): from 22 s (bands at 132 k-points) to 33 s (bands at 318 k-points) on 4 vCPUs (AMD EPYC), summing to 85 s.", "BoltzTraP2, band interpolation and Boltzmann transport, 2 runs (4 atoms, 3 bands): 4 s (132 irreducible k-points) and 5 s (318 irreducible k-points) on 4 vCPUs (AMD EPYC).", "Together these used 6.3 vCPU-minutes."]}}